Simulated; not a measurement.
{"formula": "Cu3Al", "space_group": "Pmmn", "property": "vacancy", "of": {"defect": "Al vacancy", "charge": 0}, "method": {"name": "r²SCAN supercell, relaxed in a fixed cell", "program": "dft", "known_error": "In 25 pure metals the vacancy's energy was 0.3 eV from the measured one on average and up to 1.1 eV off; no alloy or metallic compound was checked, and of magnetic compounds only two oxides, whose O vacancies were 0.3 and 0.9 eV too high."}, "notes": ["It is in a supercell of 64 atoms that repeats every 9.8 Å.", "In the compound the chemical potential of Al is at most its element's, and wherever it is lower, the vacancy costs less by as much."], "structure": {"origin_choice": 2, "cell": {"a": 4.189, "b": 5.119, "c": 4.492}, "sites": [["Cu", "2a", 0.25, 0.25, 0.1661], ["Cu", "4e", 0.25, 0.0009, 0.6627], ["Al", "2b", 0.25, 0.75, 0.1632]], "relaxed_in": "r²SCAN", "starting_structure": "a calculated one from the Materials Project"}, "values": {"formation_energy_with_its_atom_put_in_its_element_eV": 2.08, "the_same_with_no_atom_moved_eV": 2.14, "element_as": "fcc Al (space group Fm-3m)", "change_of_net_moment_muB": 0.0}, "ground_state": {"method": "r²SCAN", "program": "dft", "energy_above_hull_meV_per_atom": 0, "magnetic_order": "none"}, "notes_on_the_results": {"notes": ["Relaxing moves the nearest atoms: 12 Cu by 0.03 Å inwards on average.", "The final run's finer k-points raised the vacancy's energy by 0.14 eV, which is included. A learned potential (PET-OMat) gave DFT its first guess, and found no other low minimum by pushing the atoms around this vacancy."]}, "run_times": {"this_property": ["The learned potential PET-OMat, relaxations of a supercell with a vacancy (63 atoms, 1 defect position): 23 s on 16 vCPUs (AMD EPYC).", "r²SCAN relaxation in a fixed cell (63 atoms, 3×3×3 k-mesh, 4 steps): 4 s on one H100 GPU.", "r²SCAN relaxation in a fixed cell (64 atoms, 3×3×3 k-mesh, 4 steps): 46 s on 16 vCPUs (AMD EPYC).", "r²SCAN single point, 3 runs (63 atoms): from 85 s (3×3×3 k-mesh, spin-polarised) to 4.2 min (6×6×6 k-mesh) on 16 vCPUs, summing to 7.1 min.", "r²SCAN single point, 3 runs: from 7 s (8 atoms, 216 k-points) to 91 s (63 atoms, 3×3×3 k-mesh) on 4 vCPUs, summing to 2.2 min.", "Together these used 2.4 vCPU-hours and 4 s of an H100.", "Its runs, timed or not, include those on the perfect crystal, but not any shared ones behind its element's energy."]}}